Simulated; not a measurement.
{"formula": "Y2ZrPd9", "space_group": "P4/mmm", "property": "electric field gradients and quadrupole couplings", "method": {"name": "r²SCAN", "program": "our DFT code", "known_error": "In our tests on 74 crystals, 83 quadrupole couplings of various elements lay typically 10% from the measured ones, and within 25% four times in five, though small ones can be far off."}, "notes": ["The gradients are for atoms at rest. Vzz is the tensor's principal value of largest size. A coupling is the size of eQVzz/h, for the isotope's tabulated quadrupole moment Q (Stone, IAEA, INDC(NDS)-0833, 2021). A site's number counts its element's sites in the structure's order."], "caution": "Some of these results are doubtful; see the notes after them.", "values": {"sites": {"Y": {"Vzz_1e21_V_per_m2": null}, "Zr": {"Vzz_1e21_V_per_m2": -0.73, "asymmetry": 0.0, "isotope": "91Zr", "quadrupole_coupling_size_MHz": 3.1, "highest_NQR_line_MHz": 0.931}, "Pd1": {"Vzz_1e21_V_per_m2": -9.14, "asymmetry": 0.0, "Vzz_axis": "along c", "isotope": "105Pd", "quadrupole_coupling_size_MHz": 146, "highest_NQR_line_MHz": 43.8}, "Pd2": {"Vzz_1e21_V_per_m2": -10.7, "asymmetry": 0.07, "Vzz_axis": "at right angles to c", "isotope": "105Pd", "quadrupole_coupling_size_MHz": 171, "highest_NQR_line_MHz": 51.2}, "Pd3": {"Vzz_1e21_V_per_m2": -10.6, "asymmetry": 0.0, "Vzz_axis": "along c", "isotope": "105Pd", "quadrupole_coupling_size_MHz": 169, "highest_NQR_line_MHz": 50.7}, "Pd4": {"Vzz_1e21_V_per_m2": -10.1, "asymmetry": 0.07, "Vzz_axis": "at right angles to c", "isotope": "105Pd", "quadrupole_coupling_size_MHz": 161, "highest_NQR_line_MHz": 48.3}}}, "structure": {"cell": {"a": 4.06, "c": 12.19}, "sites": [["Y", "2g", 0, 0, 0.3325], ["Zr", "1a", 0, 0, 0], ["Pd", "1c", 0.5, 0.5, 0], ["Pd", "2e", 0, 0.5, 0.5], ["Pd", "2h", 0.5, 0.5, 0.3293], ["Pd", "4i", 0, 0.5, 0.1586]], "relaxed_in": "r²SCAN", "starting_structure": "a calculated one from the Alexandria database"}, "ground_state": {"method": "r²SCAN", "program": "our DFT code", "energy_above_hull_meV_per_atom": 0, "magnetic_order": "none"}, "notes_on_the_results": {"notes": ["In 10²¹ V/m², Vzz comes out as +0.38 (asymmetry 0.00) at Y. That isn't given as a value, since it changes much with the k-points.", "By Löwdin's projections, Pd2's d orbitals hold 9.38 electrons, and dxy + dx²−y² − (dxz + dyz)/2 − dz² is −0.03, with z along the axis of Vzz; Pd3's d orbitals hold 9.38 electrons, and dxy + dx²−y² − (dxz + dyz)/2 − dz² is −0.02, with z along the axis of Vzz; Pd4's d orbitals hold 9.34 electrons, and dxy + dx²−y² − (dxz + dyz)/2 − dz² is −0.04, with z along the axis of Vzz. These counts move charge from anions to cations, so they compare only between sites with like neighbours, and to about 0.03 electron. A positive imbalance makes Vzz more positive, but uneven p orbitals, which aren't counted, often outweigh it.", "The gradient at Pd1, Pd2, Pd3 and Pd4 is what is left of large parts that cancel. In our repeats of gradients over 0.3 × 10²¹ V/m² that passed our other checks, our DFT code's and VASP's sizes differed by over a quarter at 3 of 36 sites of Pd and 12 of 55 of Pt.", "At Zr, a coarser mesh of k-points may change the gradient by up to a quarter, or by 0.04 × 10²¹ V/m² where it is small."]}, "run_times": {"this_property": ["Our DFT code, r²SCAN single point with electric field gradients (12 atoms, 968 k-points): 12 s on 16 vCPUs (AMD EPYC).", "Our DFT code, r²SCAN single point with electric field gradients (12 atoms, 432 k-points): 16 s on 4 vCPUs (AMD EPYC).", "Our DFT code, r²SCAN single point (12 atoms, 432 k-points): 22 s on 4 vCPUs (AMD EPYC).", "Together these used 5.7 vCPU-minutes."]}}